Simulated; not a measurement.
{"formula": "ZrCoSb", "space_group": "F-43m", "property": "the elastic constants, and the bulk, shear and Young's moduli", "method": {"name": "small strains, starting from the crystal as relaxed in LAK", "program": "VASP 6.6.1", "run_in": "LAK", "as_run": ["VASP strained the relaxed crystal, in LAK."], "in_general": "The cell is strained slightly along each independent direction, its atoms are relaxed, and the elastic constants are read from the stresses, in the ground state's own method and magnetic order. The moduli are Hill's means for a dense polycrystal at 0 K. They say how a perfect crystal gives at first, and nothing of when it yields or breaks. Our DFT code, VASP or ABINIT gives the forces and stresses, and our own scripts fit the constants to them. Outside our DFT code they also relax the atoms, and they correct VASP's stress for its cutoff."}, "notes": ["VASP strained the relaxed crystal, in LAK."], "structure": {"cell": {"a": 6.155}, "sites": [["Zr", "4a", 0, 0, 0], ["Co", "4c", 0.25, 0.25, 0.25], ["Sb", "4b", 0.5, 0.5, 0.5]], "relaxed_in": "LAK", "starting_structure": "a calculated one from the Open Quantum Materials Database"}, "values": {"bulk_modulus_in_GPa": 132, "shear_modulus_in_GPa": 82, "Young's_modulus_in_GPa": 204}, "notes_on_the_results": {"notes": ["Elastic constants in GPa (atoms relaxed under strains of about 1%): C₁₁ = 276, C₁₂ = 60.0, C₄₄ = 68.4.", "A polycrystal, by Hill's mean: bulk modulus 132 GPa, shear modulus 82.2 GPa, Young's modulus 204 GPa, Poisson's ratio 0.24."]}, "run_times": {"this_calculation": ["The learned potential PET-OMat, finite-difference Hessian to precondition DFT's relaxation, 2 runs (3 atoms): 7 to 8 s each on 4 vCPUs (Intel Xeon).", "VASP, LAK relaxation in a fixed cell for the elastic constants, 2 runs (3 atoms, 7×7×7 k-mesh, 3 steps): 3.9 to 4.2 min each on 4 vCPUs (AMD EPYC).", "Together these used 33 vCPU-minutes."]}}